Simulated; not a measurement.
{"formula": "RbK2LiPb4", "space_group": "Cmcm", "property": "relaxed structure and formation energy", "method": {"name": "r²SCAN", "program": "our DFT code", "known_error": "On alloys and other crystals with few anions or none in our tests, it missed measured formation enthalpies by 0.05 eV per atom and volumes by 1.5% on average. Its competing phases and elements may have used any of our builds. Put on one zero, their energies agreed within 0.13 meV per atom in nine of ten, but about one magnetic run in fifty ended in another state."}, "notes": ["A learned potential took the relaxation's first steps, and DFT finished it. No distortion of lower symmetry was looked for, except any that an order of spins or orbitals brings, so the crystal may be unstable against one.", "The values with spin–orbit coupling rest on a further run, with no atom moved. All the others leave it out. In our tests on six compounds, our DFT code and VASP differed by 0.01 eV per atom on average in the coupling's effect on the formation energy.", "The hull is built from a list of measured and predicted phases of these elements, in the same method. Most of those were relaxed by a learned potential and then loosely by DFT, which in a few left the potential's cell as it was.", "Without spin–orbit coupling, which lowers free atoms of Tl, Pb, Bi and Po, the cohesive energy is too high.", "A label such as Pb1 counts that element's sites, in the structure's order.", "Our list of phases has no other structure of this formula, so none was compared.", "Without spin–orbit coupling, the gap in r²SCAN of a compound of Pb, Bi or Po can be far wider than the real one, as it is in PbTe and Bi₂Te₃."], "caution": "Some of these results are doubtful; see the notes after them.", "structure": {"cell": {"a": 7.062, "b": 16.041, "c": 10.547}, "sites": [["Rb", "4c", 0, 0.2217, 0.25], ["K", "8f", 0, 0.3873, 0.5402], ["Li", "4a", 0, 0, 0], ["Pb", "8f", 0, 0.1701, 0.6056], ["Pb", "8g", 0.2263, 0.9663, 0.25]], "relaxed_in": "r²SCAN", "before_relaxation": {"source": "a calculated one, made by putting other elements into a structure from the Materials Project or the Crystallography Open Database and relaxing it with the learned potential PET-OMat", "space_group": "Cmcm", "cell": {"a": 7.192, "b": 16.498, "c": 10.626}, "sites": [["Rb", "4c", 0, 0.2187, 0.25], ["K", "8f", 0, 0.3862, 0.5377], ["Li", "4a", 0, 0, 0], ["Pb", "8f", 0, 0.1699, 0.605], ["Pb", "8g", 0.2237, 0.9657, 0.25]]}}, "values": {"formation_energy_eV_per_atom": -0.377, "energy_above_hull_meV_per_atom": 0, "cohesive_energy_eV_per_atom": 2.29, "band_gap_eV": 0.4, "gap_is_direct": false, "least_direct_gap_eV": 0.68, "density_g_per_cm3": 5.56, "volume_Å3_per_atom": 37.34, "magnetic_order": "none", "formation_energy_with_spin_orbit_eV_per_atom": -0.401, "band_gap_with_spin_orbit_eV": 0.49, "least_direct_gap_with_spin_orbit_eV": 0.58, "dimensions_of_bonding": 3, "is_polar": false, "nearest_neighbours_Å": {"Li–Pb": 2.95, "Pb–Pb": 3.05, "K–Pb": 3.55, "Rb–Pb": 3.84}, "neighbours": {"Rb": "10 Pb at 3.84 to 4.40 Å, 6 K (2 at 4.05 and 4 at 4.52 Å) and 2 Li at 4.43 Å", "K": "7 Pb at 3.55 to 3.96 Å, 2 K at 3.71 and 4.43 Å, 2 Li at 3.99 Å and 3 Rb (1 at 4.05 and 2 at 4.52 Å)", "Li": "6 Pb (2 at 2.95 and 4 at 3.13 Å) and 4 K at 3.99 Å", "Pb1": "1 Li at 2.95 Å, 3 Pb (1 at 3.05 and 2 at 3.11 Å), 3 K (1 at 3.55 and 2 at 3.96 Å) and 3 Rb (1 at 3.84 and 2 at 4.22 Å)", "Pb2": "3 Pb (2 at 3.11 and 1 at 3.20 Å), 2 Li at 3.13 Å, 4 K (2 at 3.76 and 2 at 3.84 Å) and 2 Rb at 4.38 and 4.40 Å [1 more Pb at 3.87 Å]"}, "lowest_mixture_of_other_formulas": [{"formula": "K3LiPb4", "space_group": "Cmcm", "share_of_atoms": 0.667, "formation_energy_eV_per_atom": -0.366, "structure_is_from": "the Materials Project"}, {"formula": "Rb3LiPb4", "space_group": "Cmcm", "share_of_atoms": 0.333, "formation_energy_eV_per_atom": -0.373, "structure_is_from": "the Materials Project"}], "energy_above_that_mixture_meV_per_atom": -9}, "notes_on_the_results": {"notes": ["With a gap as narrow as this crystal's, r²SCAN can put the wrong valley lowest, as it does in Ge.", "The formation energy is relative to bcc Rb, bcc K, bcc Li and fcc Pb.", "No moments survive from a start with parallel spins.", "The band gap is indirect, from the zone-boundary point k = (0.5, 0.5, 0) to a point near k = (0, 1, 0.33). The least direct gap lies at the zone-boundary point k = (0.5, 0.5, 0). Here k is in the reciprocal axes of the conventional cell.", "Spin–orbit coupling changes the gap by at most a third, and on average narrows the direct gaps by under a third of the least one, so the bands are taken not to be inverted by it."]}, "run_times": {"relaxation_and_ground_state": ["The learned potential PET-MAD, first guess at the structure, which DFT may not use (16 atoms): 13 s on 4 vCPUs (AMD EPYC).", "Our DFT code, r²SCAN single point, 2 runs (16 atoms, 24 k-points): 22 s and 36 s (spin-polarised) on 4 vCPUs (Intel Xeon).", "Our DFT code, r²SCAN relaxation, 2 runs (16 atoms): 10 s (72 k-points, 5 steps) and 27 s (45 k-points, 6 steps) on 16 vCPUs.", "Our DFT code, r²SCAN single point with band energies, 2 runs (16 atoms, 48 k-points): 9 s (bands at 22 k-points) and 14 s (bands at 47 k-points) on 16 vCPUs (AMD EPYC).", "Our DFT code, r²SCAN+SOC single point with band energies, 2 runs (16 atoms, 24 k-points): 16 s (bands at 10 k-points) and 32 s (with a search for the band edges over many further k-points) on 16 vCPUs (AMD EPYC).", "Together these used 34 vCPU-minutes."]}}